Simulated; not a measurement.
{"formula": "Sr2GeN2", "space_group": "P4_2/mbc", "property": "Bader charges", "method": {"name": "r²SCAN, with Bader's analysis of the density", "program": "our DFT code", "known_error": "In our tests on over 100 crystals, our DFT code's and VASP's mean charges of an element differed by 0.01 e in the median, and by about 0.3 e at most, in perchlorates, where our DFT code's match a calculation with all the electrons."}, "notes": ["A Bader charge is not an oxidation state: in a salt it's usually smaller, and in an alloy it also counts how the atoms share the space.", "Our own script averages the atoms' charges, and gives any maximum of the density on a bond between two like atoms of a non-metal or metalloid to those atoms.", "Electrons between the atoms, as in an electride, count as an atom's unless the density has a maximum there."], "caution": "The crystal's structure or ground state is in some doubt; see the notes after the results.", "structure": {"cell": {"a": 11.768, "c": 5.387}, "sites": [["Sr", "8h", 0.0222, 0.3483, 0], ["Sr", "8h", 0.133, 0.919, 0], ["Ge", "8h", 0.2441, 0.6508, 0], ["N", "8h", 0.0989, 0.1337, 0], ["N", "8h", 0.1656, 0.5119, 0]], "relaxed_in": "r²SCAN", "starting_structure": "a measured one from the Crystallography Open Database"}, "values": {"mean_charges_e": {"Sr": 1.46, "Ge": 0.63, "N": -1.77}, "mean_basin_volumes_Å3": {"Sr": 18.0, "Ge": 20.2, "N": 18.5}}, "ground_state": {"method": "r²SCAN", "program": "our DFT code", "energy_above_hull_meV_per_atom": 0, "magnetic_order": "none"}, "notes_on_the_results": {"notes": ["The remaining notes are on the crystal's structure and ground state.", "The ground state's bands, in r²SCAN, touch or overlap only slightly, and that functional can close a real gap."]}, "run_times": {"this_property": ["Our DFT code, r²SCAN single point with Bader charges (40 atoms, 126 k-points): 39 s on 16 vCPUs (AMD EPYC)."]}}